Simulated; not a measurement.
{"formula": "AcMo3(BO3)4", "space_group": "R32", "property": "relaxed structure and formation energy", "method": {"name": "r²SCAN+U (U = 2.7 eV on Mo)", "program": "our DFT code", "known_error": "On oxides and halides with a U in our tests, it missed measured formation enthalpies by 0.03 eV per atom and volumes by 1% on average."}, "notes": ["The values with spin–orbit coupling rest on a further run, with no atom moved and the spins started along c. All the others leave it out.", "The hull is built from a list of measured and predicted phases of these elements, in the same method. Most of those were relaxed by a learned potential and then loosely by DFT, which in a few left the potential's cell as it was.", "The energies of the metals with a U, and of O₂, F₂ and Cl₂, each have a shift that is fitted to measured formation enthalpies.", "A label such as B1 counts that element's sites, in the structure's order.", "The formation energy is relative to fcc Ac, Mo's fitted energy, α-rhombohedral B and O₂'s fitted energy.", "Our list of phases has no other structure of this formula, so none was compared.", "In r²SCAN+U, our DFT code puts Mo₂O₃, of which our lists have no measured sample, 0.2 eV per Mo below a mixture of Mo and MoO₂, with the metal at its fitted energy. VASP, whose U acts on other orbitals, puts it 0.1 eV above. So the energy of a reaction in which trivalent Mo changes its valence is unsure by a few tenths of an eV per Mo, which can bear on the energy above the hull.", "Actinium has no stable isotope, so this crystal is radioactive.", "Its gap is called direct or indirect in the zone of the magnetic cell, which is twice as large as the crystal's primitive cell and folds its bands.", "The gap in r²SCAN+U may be too narrow, but a U on Mo or W can also open a gap in a crystal that is really a metal.", "r²SCAN+U can choose the wrong magnetic order, or give one to a crystal that really has none."], "caution": "Some of these results are doubtful; see the notes after them.", "structure": {"cell": {"a": 9.932, "c": 8.074}, "sites": [["Ac", "3a", 0, 0, 0], ["Mo", "9d", 0.5548, 0, 0], ["B", "3b", 0, 0, 0.5], ["B", "9e", 0.4415, 0, 0.5], ["O", "9e", 0.5818, 0, 0.5], ["O", "9e", 0.8611, 0, 0.5], ["O", "18f", 0.0249, 0.2185, 0.1824]], "relaxed_in": "r²SCAN+U (U = 2.7 eV on Mo)", "before_relaxation": {"source": "a calculated one from the Alexandria database", "space_group": "R32", "cell": {"a": 10.026, "c": 8.271}, "sites": [["Ac", "3a", 0, 0, 0], ["Mo", "9d", 0.5511, 0, 0], ["B", "3b", 0, 0, 0.5], ["B", "9e", 0.446, 0, 0.5], ["O", "9e", 0.5861, 0, 0.5], ["O", "9e", 0.8613, 0, 0.5], ["O", "18f", 0.0202, 0.2139, 0.1822]]}}, "values": {"formation_energy_eV_per_atom": -2.622, "energy_above_hull_meV_per_atom": 29, "band_gap_eV": 4.29, "gap_is_direct": false, "least_direct_gap_eV": 4.3, "density_g_per_cm3": 5.42, "volume_Å3_per_atom": 11.5, "magnetic_order": "antiferromagnetic", "kind_of_order_is_decided_in_this_method": true, "net_moment_μB_per_formula_unit": 0.0, "formation_energy_with_spin_orbit_eV_per_atom": -2.62, "band_gap_with_spin_orbit_eV": 4.27, "dimensions_of_bonding": 3, "is_polar": false, "nearest_neighbours_Å": {"B–O": 1.36, "Mo–O": 2.09, "Ac–O": 2.53}, "neighbours": {"Ac": "6 O at 2.53 Å [distorted AcO₆ trigonal prism; 6 more O at 3.27 Å]", "Mo": "6 O (2 at 2.09, 2 at 2.15 and 2 at 2.17 Å) [MoO₆ octahedron, angles 80 to 97°]", "B1 and B2": "3 O at 1.36 to 1.39 Å", "O1 and O2": "1 B at 1.38 to 1.39 Å and 2 Mo at 2.15 to 2.17 Å", "O3": "1 B at 1.36 Å, 1 Mo at 2.09 Å (B–O–Mo 134°) and 1 Ac at 2.53 Å"}, "shortest_distances_of_other_pairs_Å": {"Mo–Mo": 3.31, "Ac–Mo": 3.97}, "lowest_mixture_of_other_formulas": [{"formula": "MoBO3", "space_group": "R-3c", "share_of_atoms": 0.75, "formation_energy_eV_per_atom": -2.383, "structure_is_by_analogy": true}, {"formula": "AcBO3", "space_group": "Pnma", "share_of_atoms": 0.25, "formation_energy_eV_per_atom": -3.455, "structure_is_by_analogy": true}], "energy_above_that_mixture_meV_per_atom": 29}, "notes_on_the_results": {"notes": ["DFT reaches this structure both by itself and after a learned potential has taken the relaxation's first steps. No distortion of lower symmetry was looked for, except any that an order of spins or orbitals brings, so the crystal may be unstable against one.", "Through its 6 O, Ac shares corners with 6 Mo and 6 B. Through its 6 O, Mo shares edges with 2 Mo, and corners with 2 Ac and 6 B. Through its 3 O, B1 shares corners with 6 Mo. Through its 3 O, B2 shares corners with 2 Ac and 4 Mo.", "In its magnetic order, a distortion shifts atoms by up to 0.01 Å, which is averaged out in the structure that is given.", "Occupations of the d shells' natural orbitals, out of 1 for each spin, with U = 2.7 eV on Mo: Mo, majority 0.99 × 2, 0.98, 0.28, 0.27 and minority 0.24, 0.23, 0.09, 0.08 × 2.", "A U works against bonds between atoms of Mo or W, and favours moments in their place. In our tests the U stretched the Mo–Mo pairs of four halides 0.6 to 0.7 Å beyond their measured lengths, which r²SCAN alone missed by 0.2 to 0.3. It stretched two other crystals' by 0.2, and left several as they were. In this crystal, atoms of Mo or W have moments, and their polyhedra share edges or faces. Not all such neighbours really bond. But if these do, their moments, their couplings and the gap may be false, and a form with shorter bonds may be more stable. An oxide may also seem much more stable than it is: of 36 with such moments, the U lowered the energy above the hull in 28, and by over 100 meV per atom in 11."]}, "run_times": {"relaxation_and_ground_state": ["The learned potential PET-MAD, first guess at the structure, which DFT may not use (20 atoms): 13 s on 4 vCPUs (AMD EPYC).", "Our DFT code, r²SCAN+U single point, 9 runs (20 atoms): from 36 s (54 k-points, spin-polarised) to 91 s (40 k-points, spin-polarised) on 4 vCPUs, summing to 8.8 min.", "Our DFT code, r²SCAN+U single point, 12 runs (spin-polarised): from 17 s (40 atoms, 25 k-points, light settings) to 2.0 min (40 atoms, 100 k-points) on 16 vCPUs (Intel Xeon), summing to 9.4 min.", "Our DFT code, r²SCAN+U search for the lowest filling of the orbitals (20 atoms, 3×3×3 k-mesh, spin-polarised, light settings): 11 min on 4 vCPUs (Intel Xeon).", "Our DFT code, r²SCAN+U relaxation, 7 runs (spin-polarised): from 22 s (20 atoms, 3×3×3 k-mesh, 5 steps) to 9.5 min (20 atoms, 54 k-points, 20 steps) on 16 vCPUs (Intel Xeon), summing to 27 min.", "Our DFT code, r²SCAN+U single point with band energies, 3 runs (40 atoms, spin-polarised): from 54 s (18 k-points, bands at 14 k-points) to 5.0 min (100 k-points, bands at 80 k-points) on 16 vCPUs (Intel Xeon), summing to 8.6 min.", "Our DFT code, r²SCAN+U+SOC single point with band energies (40 atoms, 18 k-points, bands at 14 k-points): 5.7 min on 16 vCPUs (Intel Xeon).", "Together these used 15 vCPU-hours."]}}